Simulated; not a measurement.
{"formula": "BaBiO3", "space_group": "Pm-3m", "property": "electric field gradients and quadrupole couplings", "method": {"name": "r²SCAN", "program": "dft", "known_error": "In our tests on 74 crystals, 83 quadrupole couplings of various elements lay typically 10% from the measured ones, and within 25% four times in five, though small ones can be far off."}, "notes": ["The gradients are for atoms at rest. Vzz is the tensor's principal value of largest size. A coupling is the size of eQVzz/h, for the isotope's tabulated quadrupole moment Q (Stone, IAEA, INDC(NDS)-0833, 2021).", "Spin–orbit coupling is left out, which can move the gradients at and beside Bi. In our tests it moved some heavy elements' by next to nothing, and Bi's in Bi₂Se₃ by over half."], "caution": "The crystal's structure or ground state is in some doubt; see the notes after the results.", "values": {"sites": {"Ba": {"Vzz_1e21_V_per_m2": 0.0}, "Bi": {"Vzz_1e21_V_per_m2": 0.0}, "O": {"Vzz_1e21_V_per_m2": 10.9, "asymmetry": 0.0, "Vzz_axis": "along ⟨100⟩ (towards a neighbouring Bi)", "isotope": "17O", "quadrupole_coupling_size_MHz": 6.77, "highest_NQR_line_MHz": 2.03}}}, "structure": {"cell": {"a": 4.37}, "sites": [["Ba", "1a", 0, 0, 0], ["Bi", "1b", 0.5, 0.5, 0.5], ["O", "3c", 0, 0.5, 0.5]], "relaxed_in": "r²SCAN", "starting_structure": "a calculated one from the Materials Project"}, "ground_state": {"method": "r²SCAN", "program": "dft", "energy_above_hull_meV_per_atom": 27, "magnetic_order": "none"}, "notes_on_the_results": {"notes": ["By Löwdin's projections, O's p orbital along the axis of Vzz holds 1.46 electrons, and the two across it 1.78 each on average. These counts move charge from anions to cations, so they compare only between sites with like neighbours, and to about 0.03 electron. They can explain a change of tens of percent in a gradient, but no smaller one.", "The remaining notes are on the crystal's structure and ground state.", "The crystal lies 27 meV per atom above another structure of this formula, a measured one (COD 2100570) in space group C2/m.", "By the formula's charges, its Bi has a partly filled s shell, so in the real crystal those ions may split into two valences and open a gap. In our tests BaBiO₃, SrBiO₃ and BiO₂ were metals with one Bi site, but had gaps in lower forms with two."]}, "run_times": {"this_property": ["r²SCAN single point with electric field gradients, 2 runs (5 atoms): 6 s (4,394 k-points) and 7 s (2,916 k-points) on 4 vCPUs (AMD EPYC).", "r²SCAN single point (5 atoms, 11×11×11 k-mesh): 4 s on 4 vCPUs (AMD EPYC).", "Together these used 68 vCPU-seconds."]}}